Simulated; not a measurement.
{"formula": "Ag2BeSiS4", "space_group": "I-4", "property": "point defect", "of": {"defect": "Al on Be's site"}, "method": {"name": "HSE06 supercell at one k-point, with the atoms held where r²SCAN left them after a search in PBEsol, and corrected for its size", "program": "VASP 6.6.1, with our DFT code for the band gap and the permittivities, and pydefect 0.10.1 for the correction", "known_error": "Twenty donors' levels were 0.13 eV from measured ones on average, but the eight deeper than 0.1 eV were 0.3 off and the worst 1.2."}, "notes": ["Charges from +1 to −1 were calculated, in a supercell of 48 atoms whose images lie 10.1 Å apart. There, at one mean-value k-point, away from Γ, VASP relaxed eleven defect structures with PBEsol, and then, with r²SCAN, the best at each charge that the defect held. A relaxation stops, often at its first step in the second functional, once it is predicted to gain under 4 meV more in the first or 8 meV in the second, and that gain is counted. One that runs out of steps may have up to 50 meV left. The size correction (after Kumagai and Oba) uses a static permittivity of 8.1 to 8.6 by axis.", "Only the nearest neighbours are listed, so longer bonds may be left out.", "The remaining notes are on the crystal's structure and ground state.", "r²SCAN puts Cu's and Ag's filled d levels too high, so such a compound's gap is typically 0.6 to 1.1 eV too narrow, and can close."], "caution": "Some of these results are doubtful; see the notes after them.", "structure": {"cell": {"a": 5.63, "c": 9.646}, "sites": [["Ag", "2a", 0, 0, 0], ["Ag", "2c", 0, 0.5, 0.25], ["Be", "2b", 0, 0, 0.5], ["Si", "2d", 0, 0.5, 0.75], ["S", "8g", 0.1858, 0.25, 0.6232]], "relaxed_in": "r²SCAN", "starting_structure": "a calculated one from the Alexandria database"}, "values": {"host_band_gap_eV": 3.38, "stable_charges": [1, -1], "transition_levels": [{"charges": "+1/-1", "above_valence_band_eV": 3.08, "below_conduction_band_eV": 0.31}]}, "ground_state": {"method": "r²SCAN", "program": "our DFT code", "energy_above_hull_meV_per_atom": 0, "magnetic_order": "none"}, "notes_on_the_results": {"notes": ["VASP then ran HSE06 on three of the defect's structures and on the perfect cell, with the atoms held. Those are the states that were stable in r²SCAN or might become so, and the hybrid hasn't tested any other charge. The valence-band top is the perfect cell's highest level, moved by r²SCAN's step from its k-point to the true top, and the gap of 3.4 eV is HSE06's by our DFT code.", "As the Fermi level rises through the gap, the defect's charge goes from +1 to −1. (+1/−1) lies 3.08 eV above the valence-band top and 0.31 eV below the conduction-band bottom. It takes more than one electron at once (negative U), and there the charge 0 lies 0.18 eV higher.", "Counting from the valence-band top, the study from r²SCAN's energies, in the same gap, has (+1/−1) at 3.04 eV.", "At a charge of +1, it has 4 S at 2.24 Å, where Be had 4 S at 2.12 Å. At a charge of −1, it has 4 S at 2.33 to 2.70 Å and 1 Ag at 2.52 Å, where Be had 4 S at 2.12 Å, and lies 0.8 Å off the site, and one Ag atom has moved 0.9 Å off its site.", "HSE06 often makes so wide a gap too narrow, by a few tenths of an eV or, in the widest, by over 2 eV, so levels may lie further from one edge or both than is given, and one just inside the true gap may be missed."]}, "run_times": {"this_property": ["Our DFT code, r²SCAN single point (8 atoms, 4×4×4 k-mesh): 11 s on 4 vCPUs (AMD EPYC 7R43).", "Our DFT code, HSE06 single point with band energies (8 atoms, 4×4×4 k-mesh, bands at 1 k-point): 13 s on 16 vCPUs (AMD EPYC).", "Our DFT code, r²SCAN single point with band energies (8 atoms, 5×5×5 k-mesh, bands at 4 k-points): 7 s on 4 vCPUs (Intel Xeon 6975P-C).", "Our DFT code, r²SCAN DFPT Γ-point phonons, permittivity and Born charges with their ground state (8 atoms, 5×5×5 k-mesh, further k-points of its own for the field's response): 87 s on 4 vCPUs (Intel Xeon Platinum 8488C).", "pydefect, finite-size charge corrections, 18 runs: 2 to 3 s each on 4 vCPUs (AMD EPYC), summing to 41 s.", "Its runs, timed or not, include those on the perfect crystal, and the semilocal search for the defect's structures."]}}